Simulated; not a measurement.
{"formula": "Sc3NpS6", "space_group": "P2_1/m", "property": "orbital make-up of the electronic states", "method": {"name": "r²SCAN, with Löwdin's projections of the states", "program": "our DFT code", "known_error": "In our tests on 61 crystals, our DFT code and VASP agreed within 0.05 eV on a centre and 1 point on a share nine times in ten, but another choice of orbitals often changes a share by 10 to 60% of itself, and typically moves a centre by 0.1 eV, or by 0.3 for an early metal's d and 0.7 for a metal's p."}, "notes": ["Our DFT code projects the states on free atoms' orbitals, made orthogonal by Löwdin's method, and our own script averages over energy, so counts and shares are approximate.", "A shell's centre is the mean energy of the middle 80% of its filled states, over all its element's atoms, and its marks are the means around their 10% and 90% points. Its count includes its share of the bonds, so a formally empty shell has one too.", "In reality the 5f states of Np are much changed by spin–orbit coupling and by correlation, which are left out, so their figures are only a rough guide.", "The shares of the highest filled and the lowest empty state are means over any states that are degenerate with them. Those within 0.3 eV can differ, since a flatter band nearby can outweigh that state.", "The rest of the states lies in shells that aren't named, such as most elements' outer s, or in no orbital, as between the atoms. Most metals' empty p shells aren't projected on, so their neighbours' counts and shares take in part of that weight.", "The d shells of Sc and Np are wide enough to take in part of the neighbours' states, so their weight in the filled states can be too high.", "The remaining notes are on the crystal's structure and ground state.", "A partly filled 5f shell has several states in r²SCAN, and a calculation can end in one that is up to 0.1 eV per atom above the lowest, with another gap and another ranking of the magnetic orders.", "The ground state's moments on neptunium are the spins alone, without the orbital moments that spin–orbit coupling brings. The real moments on neptunium, and their order, may be quite different, or they may vanish.", "r²SCAN puts the filled 5f levels of neptunium too high and the empty ones too low, so the real gap may be much wider than r²SCAN's.", "The ground state's two gaps alone don't show whether spin–orbit coupling has inverted the bands.", "With spin–orbit coupling a gap in r²SCAN is usually too narrow, unless the bands are inverted, so it needn't be nearer the real one than the gap without.", "r²SCAN can choose the wrong magnetic order, or give one to a crystal that really has none."], "caution": "The crystal's structure or ground state is in some doubt; see the notes after the results.", "values": {"filled_shells": {"Sc 3d": {"electrons_per_atom": 1.6, "centre_eV": null, "lower_mark_eV": null, "upper_mark_eV": -1.9}, "Np 6d": {"electrons_per_atom": 2.0, "centre_eV": null, "lower_mark_eV": null, "upper_mark_eV": -2.0}, "Np 5f": {"electrons_per_atom": 4.2, "centre_eV": -0.58, "lower_mark_eV": -2.1, "upper_mark_eV": -0.3}, "S 3p": {"electrons_per_atom": 4.7, "centre_eV": -3.35, "lower_mark_eV": -5.0, "upper_mark_eV": -1.9}}, "shares_within_0.3_eV_of_the_valence_band_top_percent": {"Np 5f": 80, "S 3p": 12, "Sc 3d": 4, "Np 6d": 3, "the rest": 1}, "shares_within_0.3_eV_of_the_conduction_band_bottom_percent": {"Sc 3d": 45, "Np 6d": 24, "Np 5f": 13, "S 3p": 12, "the rest": 5}, "shares_of_the_highest_filled_state_percent": {"Np 5f": 74, "S 3p": 23, "Sc 3d": 3, "the rest": 1}, "shares_of_the_lowest_empty_state_percent": {"Sc 3d": 31, "Np 6d": 23, "Np 5f": 22, "S 3p": 19, "the rest": 4}, "other_spins_edge_below_the_valence_band_top_eV": 0.73, "other_spins_edge_above_the_conduction_band_bottom_eV": 0.12, "top_and_bottom_have_opposite_spins": false}, "structure": {"cell": {"a": 10.67, "b": 3.797, "c": 10.841, "beta": 109.45}, "sites": [["Sc", "2e", 0.0532, 0.25, 0.1633], ["Sc", "2e", 0.3411, 0.25, 0.9111], ["Sc", "2e", 0.8218, 0.25, 0.4999], ["Np", "2e", 0.446, 0.25, 0.3011], ["S", "2e", 0.0239, 0.25, 0.3874], ["S", "2e", 0.1091, 0.25, 0.9434], ["S", "2e", 0.3772, 0.25, 0.5371], ["S", "2e", 0.5816, 0.25, 0.9123], ["S", "2e", 0.7019, 0.25, 0.2496], ["S", "2e", 0.7729, 0.25, 0.7321]], "relaxed_in": "r²SCAN", "starting_structure": "a calculated one from the Alexandria database"}, "ground_state": {"method": "r²SCAN", "program": "our DFT code", "energy_above_hull_meV_per_atom": 15, "magnetic_order": "ferromagnetic", "kind_of_order_is_decided_in_this_method": false}, "notes_on_the_results": {"notes": ["Part of Sc 3d lies far down, among the s bands, which pull its lower mark down to −10.0 eV, and can pull its centre too, which comes out at −3.73 eV, so neither is given as a value.", "Part of Np 6d lies far down, among the s bands, which pull its lower mark down to −13.1 eV, and can pull its centre too, which comes out at −5.24 eV, so neither is given as a value.", "Energies are from the valence-band top, and states are counted down to −12 eV, or −17 for Sc 3d, Np 6d and S 3p. A shell may have gaps between its marks, so its centre is a mean and needn't be a level. Weight in a distant band can pull a mark far out, and the centre too.", "The remaining notes are on the crystal's structure and ground state.", "The magnetic order is undecided, since the lowest states are too close to rank with confidence."]}, "run_times": {"this_property": ["Our DFT code, r²SCAN single point with density of states (20 atoms, 72 k-points, 540-point k-mesh for the density of states, spin-polarised): 3.7 min on 16 vCPUs (Intel Xeon)."]}}